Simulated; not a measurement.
{"formula": "CrBr3", "space_group": "R-3", "property": "the optical frequencies, with the atoms that move in each", "method": {"name": "lattice dynamics at Γ, starting from the crystal as relaxed in HSE06+D3", "program": "our DFT code", "run_in": "HSE06+D3", "as_run": ["Our DFT code calculated the vibrations at Γ by perturbation theory in HSE06+D3, for the relaxed crystal, in its magnetic order. The force constants come from a coarser k-mesh than usual, on which soft polar vibrations come out too soft."], "in_general": "The harmonic frequencies at the zone centre of the primitive cell are calculated in the ground state's own method and magnetic order, for a metal or an insulator. They leave out the longitudinal shift, anharmonicity and the rest of the zone, so they can't show that a crystal is stable. Against 15 or more crystals' measurements, r²SCAN's and HSE06's highest frequency was typically 2 or 3% off, more if soft. Our DFT code gives the force constants, or VASP the forces on displaced atoms, from which our own scripts take them. The scripts impose the crystal's symmetry and the acoustic sum rule, and find the modes.", "caveats": ["It is sometimes given in P3, a subgroup of this structure's R-3."]}, "notes": ["Our DFT code calculated the vibrations at Γ by perturbation theory in HSE06+D3, for the relaxed crystal, in its magnetic order. The force constants come from a coarser k-mesh than usual, on which soft polar vibrations come out too soft."], "caution": "Some of these results are doubtful; see the notes after them.", "structure": {"cell": {"a": 6.262, "c": 17.997}, "sites": [["Cr", "6c", 0, 0, 0.1664], ["Br", "18f", -0.0167, 0.3177, 0.0876]], "relaxed_in": "HSE06+D3", "starting_structure": "a measured one from the Crystallography Open Database"}, "values": {"lowest_optical_vibration_at_Γ_in_cm⁻¹": 76, "highest_vibration_at_Γ_without_the_longitudinal_shift_in_cm⁻¹": 319}, "notes_on_the_results": {"notes": ["Optical vibrations at Γ in cm⁻¹, each with the element that has the largest share of its kinetic energy: 76 (×2, 100% Br), 89 (97% Br), 111 (100% Br), 117 (×2, 96% Br), 122 (77% Br), 145 (×2, 86% Br), 155 (×2, 98% Br), 164 (×2, 100% Br), 188 (100% Br), 189 (100% Br), 249 (77% Cr), 267 (×2, 78% Cr), 289 (×2, 84% Cr), 319 (79% Cr). In a polar crystal these are the transverse frequencies.", "Each element's frequency in cm⁻¹, if one of its atoms moved in every primitive cell, all in step, with the other atoms held, as a root mean square over sites and directions: Cr 255 and Br 143. The root mean square of all the frequencies at Γ, with the three acoustic ones as zero, is 178 cm⁻¹."], "on_the_method": {"caveats": ["D3's coefficients change steeply with this crystal's size, which may have given it a false cell, energy, modulus or magnetic order."]}}, "run_times": {"this_calculation": ["Our DFT code, HSE06+D3 DFPT Γ-point phonons with their ground state (8 atoms, 25 k-points, spin-polarised): 10 min on 32 vCPUs (Intel Xeon)."]}}